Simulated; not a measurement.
{"formula": "Mn3Ta2O8", "space_group": "I4_1/a", "property": "relaxed structure and ground state", "method": {"name": "revPBE", "program": "dft", "in_general": "The crystal is relaxed with density functional theory in a plane-wave PAW code, using revPBE, a GGA functional, with spin. DFT starts from a learned potential's guess (PET-MAD or PET-OMat) where that lies near the starting structure, and from the starting structure too where the guess goes far. A few collinear magnetic orders are tried wherever a moment survives, and the relaxation keeps the starting symmetry unless such an order lowers it. All this is at 0 K, for perfectly ordered crystals, without zero-point energy, spin–orbit coupling, a Hubbard U or long-range dispersion forces."}, "structure": {"origin_choice": 2, "cell": {"a": 11.567, "c": 9.886}, "sites": [["Mn", "4a", 0, 0.25, 0.125], ["Mn", "4b", 0, 0.25, 0.625], ["Mn", "16f", 0.1087, 0.0717, 0.3808], ["Ta", "16f", 0.0795, 0.0551, 0.867], ["O", "16f", 0.0368, 0.3951, 0.0176], ["O", "16f", 0.0487, 0.3671, 0.4639], ["O", "16f", 0.0631, 0.4549, 0.7563], ["O", "16f", 0.1722, 0.4573, 0.247]], "relaxed_in": "revPBE", "starting_structure": "a measured one from the Crystallography Open Database", "before_relaxation": {"space_group": "I4_1/a", "origin_choice": 2, "cell": {"a": 11.213, "c": 9.772}, "sites": [["Mn", "4a", 0, 0.25, 0.125], ["Mn", "4b", 0, 0.25, 0.625], ["Mn", "16f", 0.1206, 0.0479, 0.4031], ["Ta", "16f", 0.0776, 0.0562, 0.8703], ["O", "16f", 0.0371, 0.3971, 0.0187], ["O", "16f", 0.0491, 0.379, 0.4598], ["O", "16f", 0.0589, 0.4478, 0.7507], ["O", "16f", 0.1828, 0.4632, 0.2421]]}}, "values": {"volume_Å3_per_atom": 12.72, "density_g_per_cm3": 6.58, "formation_energy_eV_per_atom": -2.066, "band_gap_eV": 1.64, "least_direct_gap_eV": 1.72, "magnetic_order": "antiferromagnetic", "net_spin_moment_μB_per_formula_unit": 0.0, "largest_atomic_spin_moment_μB": 4.13}, "measured": ["Measured at 100 K: a = 11.213 Å and c = 9.772 Å (Rickert et al., Inorganic Chemistry, 2015; COD 4343261). The relaxed volume is 7.7% larger. In the measured cell, the relaxed fractional coordinates put the farthest atom 0.37 Å from its measured place. One Mn atom's 5 nearest O in the measured crystal lie at a mean of 2.23 Å, and in the relaxed one the same atoms lie at a mean of 2.41 Å. Either the calculation or the measurement may be at fault, since published coordinates are often much less sure than the cell."], "notes_on_the_results": {"notes": ["Relaxed Mn₃Ta₂O₈: space group I4_1/a, 52 atoms in the primitive cell, 12.72 Å³ per atom, 6.58 g/cm³", "Neighbours: Mn1 has 4 O at 2.03 Å [MnO₄ tetrahedron, angles 106 to 117°]. Mn2 has 8 O (4 at 2.17 and 4 at 2.80 Å). Mn3 has 6 O (4 at 1.98 to 2.24 and 2 at 2.85 to 2.91 Å) [1 more O at 3.00 Å]. Ta has 6 O at 1.92 to 2.23 Å [TaO₆ octahedron, uneven bonds, angles 74 to 102°]. O1 has 2 Mn at 2.03 and 2.24 Å and 2 Ta at 2.09 and 2.23 Å. O2 has 1 Ta at 1.92 Å and 2 Mn at 2.12 and 2.17 Å. O3 has 1 Ta at 1.98 Å and 3 Mn (1 at 1.98, 1 at 2.06 and 1 at 2.80 Å). O4 has 2 Ta at 1.92 and 2.02 Å (153° apart) and 1 Mn at 2.85 Å. The shortest Mn–Ta distance is 3.14 Å, Mn–Mn 3.41 Å and Ta–Ta 3.45 Å.", "Formation energy: −2.066 eV per atom, from α-Mn (space group I-43m, taken as ferrimagnetic, unlike the real metal), bcc Ta (space group Im-3m) and O₂ molecules.", "Magnetism: antiferromagnetic, with no net moment. Spins are opposed in all of the Mn2–Mn3 pairs at 3.41 Å and in all of the Mn1–Mn3 pairs at 3.50 Å. The spins form alternating (001) layers, 2.5 Å apart. The moments within atomic spheres, whose radii are about 0.4 of each atom's shortest bond and so grow with it, are Mn1 ±3.84, Mn2 ±4.13, Mn3 ±3.86 μB.", "This is the lowest state found from 48 collinear starts. On the structure relaxed from parallel spins, rougher runs with fewer k-points give the states these energies in meV per Mn, by the share of pairs that are opposed: this order (all of Mn2–Mn3 at 3.43 Å, all of Mn3–Mn3 at 3.55 Å, all of Mn1–Mn3 at 3.58 Å and none of Mn1–Mn2 at 4.96 Å), −65; none of Mn2–Mn3 at 3.43 Å, all of Mn3–Mn3 at 3.55 Å, all of Mn1–Mn3 at 3.58 Å and all of Mn1–Mn2 at 4.96 Å, −59; all of Mn2–Mn3 at 3.43 Å, all of Mn3–Mn3 at 3.55 Å, half of Mn1–Mn3 at 3.58 Å and half of Mn1–Mn2 at 4.96 Å, −58; parallel, 0. With each relaxed and with the full k-points, this state lies 70 meV per Mn below parallel spins. The list leaves out further states, from −57 up.", "Band gap (revPBE): 1.64 eV, indirect, from the zone-boundary point k = (0.5, 0, 0.5) to Γ. The least direct gap is 1.72 eV, at Γ. Here k is in the reciprocal axes of the conventional cell."]}, "run_times": {"this_calculation": ["The learned potential PET-OMat, first guess at the structure, which DFT may not use (52 atoms): 11 s on 4 vCPUs (Intel Xeon).", "revPBE single point, 24 runs (spin-polarised): from 10 s (52 atoms, 2×2×2 k-mesh, light settings) to 68 s (52 atoms, 4×4×4 k-mesh) on 16 vCPUs, summing to 7.5 min.", "revPBE single point, 28 runs (52 atoms, 2×2×2 k-mesh, spin-polarised, light settings): 15 to 50 s each on 4 vCPUs (AMD EPYC), summing to 14 min.", "revPBE relaxation, 2 runs (52 atoms, 3×3×3 k-mesh, spin-polarised): 37 s (10 steps) and 45 s (7 steps) on 16 vCPUs (AMD EPYC).", "revPBE single point with band energies, 2 runs (52 atoms, 4×4×4 k-mesh, spin-polarised): 75 s (bands at 26 k-points) and 81 s (bands at 27 k-points) on 16 vCPUs.", "Together these used 4.0 vCPU-hours."]}}